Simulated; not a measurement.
{"formula": "CaIn2O4", "space_group": "Pnma", "property": "spin–orbit splittings at the band edges", "method": {"name": "r²SCAN with spin–orbit coupling", "program": "dft", "known_error": "In our tests on 11 semiconductors with no atom heavier than tellurium, r²SCAN's split-off energies were typically 5% under the measured ones (in Carrier and Wei, arXiv:cond-mat/0403409), while its gaps are usually too narrow, and its spin splittings have had only one test against measurement (Sakano et al., arXiv:1205.3005)."}, "notes": ["The bands, and so the gap, were made self-consistent with spin–orbit coupling, with no atom moved.", "The crystal has an inversion, which with time reversal keeps every level twofold, so no band's spins are split.", "The remaining notes are on the crystal's structure and ground state.", "The gap in r²SCAN is typically 20 to 30% too narrow, by our tests."], "structure": {"cell": {"a": 9.659, "b": 3.22, "c": 11.322}, "sites": [["Ca", "4c", 0.2446, 0.25, 0.1522], ["In", "4c", 0.0692, 0.25, 0.3867], ["In", "4c", 0.0837, 0.25, 0.8943], ["O", "4c", 0.0874, 0.25, 0.5747], ["O", "4c", 0.2935, 0.25, 0.8226], ["O", "4c", 0.3742, 0.25, 0.5267], ["O", "4c", 0.4738, 0.25, 0.2827]], "relaxed_in": "r²SCAN", "starting_structure": "a calculated one from the Open Quantum Materials Database"}, "values": {"r²SCAN_gap_without_the_coupling_eV": 2.65, "r²SCAN_gap_with_the_coupling_eV": 2.65, "valence_top_at": "Γ", "conduction_bottom_at": "Γ", "valence_spin_splitting_meV": 0, "valence_spin_splitting_coefficient_α_eV_Å": 0, "conduction_spin_splitting_meV": 0, "conduction_spin_splitting_coefficient_α_eV_Å": 0}, "measured": ["Measured: band gap 3.88 eV (orthorhombic, powder, diffuse reflectance)."], "ground_state": {"method": "r²SCAN", "program": "dft", "energy_above_hull_meV_per_atom": 0, "magnetic_order": "none"}, "notes_on_the_results": {"notes": ["Without the coupling, neither edge is a threefold level that lies clear of the other bands, so no split-off energy is given."]}, "run_times": {"this_property": ["r²SCAN+SOC single point with band energies (28 atoms, 24 k-points, with a search for the band edges over many further k-points): 44 s on 16 vCPUs (AMD EPYC)."]}}